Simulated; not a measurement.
{"formula": "MgCoF6", "space_group": "R-3", "property": "quasiparticle band gap", "method": {"name": "G₀W₀ from r²SCAN, without phonons or spin–orbit coupling, but for the values that name the coupling", "program": "VASP 6.6.1", "known_error": "In our tests on 16 magnetic insulators of 3d metals, G₀W₀ from r²SCAN missed the measured gap, mostly an optical one, by 0.35 eV on average and by 1.1 at worst, and was usually too narrow. Our tests of G₀W₀ on magnets broadened the response by 0.4 eV, and not by 0.1 as here, and didn't use VASP's spectral method."}, "notes": ["The d orbitals of Co are filled as in the ground state, but neither r²SCAN nor G₀W₀ has a U.", "Whether the gap is direct is judged in the zone of the magnetic cell, which is twice as large as the crystal's primitive cell and folds its bands.", "Excitations within a partly filled d shell can absorb light far below this gap.", "VASP gives the quasiparticle levels, in the ground state's magnetic order, and our own scripts extrapolate them in k-points and basis and interpolate them between k-points.", "The remaining notes are on the crystal's structure and ground state.", "r²SCAN+U can choose the wrong magnetic order, or give one to a crystal that really has none."], "caution": "Some of these results are doubtful; see the notes after them.", "structure": {"cell": {"a": 4.889, "c": 12.969}, "sites": [["Mg", "3a", 0, 0, 0], ["Co", "3b", 0, 0, 0.5], ["F", "18f", 0.0223, 0.382, 0.2456]], "relaxed_in": "r²SCAN+U (U = 2.3 eV on Co)", "starting_structure": "a calculated one from the Materials Project"}, "values": {"band_gap_eV": 3.19, "gap_type": "direct, or nearly so", "least_direct_gap_eV": 3.19, "numerical_error_eV": 0.11, "band_gap_with_spin_orbit_eV": 3.17, "band_gap_in_r²SCAN_eV": 1.04, "quasiparticle_weight_at_valence_top": 0.65, "quasiparticle_weight_at_conduction_bottom": 0.63}, "ground_state": {"method": "r²SCAN+U", "program": "our DFT code", "energy_above_hull_meV_per_atom": 0, "band_gap_eV": 2.08, "magnetic_order": "antiferromagnetic", "kind_of_order_is_decided_in_this_method": false}, "notes_on_the_results": {"notes": ["Other k-points, in another valley or along a flat band, lie so near an edge in energy that whether the gap is direct is too close to tell.", "By their charge within the atoms' spheres, the states at the top are 60% Co d and 33% F p, and those at the bottom 76% Co d and 18% F p. In these runs r²SCAN's own gap is 1.04 eV, and these two states lie 1.08 eV apart in it. The electrons' permittivity ε∞, in the RPA on r²SCAN's orbitals, is 2.8 on the finest mesh. The quasiparticles' weights Z are 0.65 at the top and 0.63 at the bottom.", "Convergence: meshes of 8 and 12 k-points, with the screening and the empty bands cut off at 100 eV, put the two edge states 3.43 eV apart. Extrapolating the mesh changes that by +0.03 eV, and extrapolating the basis by −0.28 eV. These steps are numerical, and only their sum is G₀W₀'s gap. The basis's effect was found on a coarse mesh, with cutoffs of up to 330 eV, and carried to these states by a fit on their orbitals. The gap's numerical error is about ±0.11 eV, mostly from the basis.", "With spin–orbit coupling and the spins along c, the gap is 3.17 eV. The shifts are those of like states in self-consistent r²SCAN+U, at the edges' k-points and others near them in energy. That run has a U of 4 eV, starts from the collinear filling of the d orbitals, and tries no other.", "The main G₀W₀ runs broaden the response by 0.1 eV, on 512 frequencies, and find the self-energy by VASP's spectral method, with their GW step on an unpatched build. Those for the basis's effect, of which only the differences are used, broaden it by 0.4 eV, on 128, without that method. The numerical error has no term for either broadening, which can leave the gap too wide where the starting gap is narrow.", "The numerical error leaves out that of the integral over frequency in the basis's runs, which is least accurate for empty d levels.", "The remaining notes are on the crystal's structure and ground state.", "The magnetic order is undecided, since the lowest states are too close to rank with confidence.", "The gap depends on the order: in r²SCAN+U and on the same k-points, another state, with a net moment of 1.0 μB per formula unit, has a gap that is 0.16 eV narrower."]}, "run_times": {"this_property": ["Our DFT code, r²SCAN+U single point with band energies (16 atoms, 216 k-points, bands at 4 k-points, spin-polarised): 37 s on 16 vCPUs (Intel Xeon)."]}}